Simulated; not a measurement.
{"formula": "WN2", "space_group": "Fd-3m", "property": "Seebeck coefficient against doping and temperature", "of": {"carriers": "electrons"}, "method": {"name": "Boltzmann equation at a constant relaxation time, on HSE06's bands with spin–orbit coupling, as our own script fitted them to its levels and r²SCAN's", "program": "The DFT code and BoltzTraP2 26.3.1", "known_error": "In our tests on 16 doped crystals with gaps under 1 eV in r²SCAN, it missed 66 measured coefficients by 20 μV/K in the median, and nine in ten by under 70."}, "notes": ["BoltzTraP2 interpolated the bands from 369 k-points that symmetry leaves distinct, and misses further points near the edges by about 2 meV.", "Each mass is that of one parabolic band with as many electrons and the same conductivity or Seebeck coefficient.", "While one sign of carrier conducts, the coefficient depends on how the relaxation time changes with energy, and not on its length. The second set of values has scattering in proportion to the density of states, which in doped crystals missed measurements by more, nearly always falling short, and sometimes had the wrong sign.", "The highest power factor is sought among the dopings of 10¹⁷ to 10²¹ per cm³ that give the coefficient the carriers' own sign, and leave the Fermi level within 0.5 eV of the gap.", "Doping only moves the Fermi level in the static crystal's bands, which is crude at 10²¹ per cm³. Phonon drag and polarons are left out, and whether the crystal can be so doped or so heated isn't calculated."], "caution": "Some of these results are doubtful; see the notes after them.", "values": {"net_doping_per_cm3": [1e+18, 1e+19, 1e+20, 1e+21], "seebeck_coefficient_microvolt_per_K": {"300 K": [-364, -179, -55, null], "600 K": [-459, -266, -105, null], "900 K": [-517, -322, -147, null]}, "seebeck_coefficient_with_scattering_by_density_of_states_microvolt_per_K": {"300 K": [-312, -132, -27, null], "600 K": [-401, -210, -58, null], "900 K": [-454, -260, -88, null]}, "conductivity_over_relaxation_time_1e18_per_ohm_m_s": {"300 K": [0.12, 1.2, 9.8, null], "600 K": [0.11, 1.1, 9.4, null], "900 K": [0.1, 0.98, 8.8, null]}, "undoped_seebeck_coefficient_microvolt_per_K": {"900 K": -188}, "undoped_seebeck_coefficient_with_scattering_by_density_of_states_microvolt_per_K": {"900 K": -710}, "undoped_conductivity_over_relaxation_time_1e18_per_ohm_m_s": {"900 K": 0.0039}, "undoped_carriers_of_each_sign_per_cm3": {"900 K": 2.6e+16}, "fermi_level_above_the_conduction_band_bottom_eV": {"300 K": [-0.04, 0.03, 0.19, null], "600 K": [-0.15, -0.02, 0.17, null], "900 K": [-0.27, -0.09, 0.14, null]}, "conductivity_mass_in_electron_masses": {"300 K": [0.23, 0.24, 0.29, null], "600 K": [0.26, 0.26, 0.3, null], "900 K": [0.28, 0.29, 0.32, null]}, "seebeck_mass_in_electron_masses": {"300 K": [0.37, 0.37, 0.4, null], "600 K": [0.38, 0.39, 0.41, null], "900 K": [0.4, 0.41, 0.43, null]}, "highest_power_factor_over_relaxation_time_1e10_W_per_m_K2_s": {"300 K": 4.0, "600 K": 11, "900 K": 19}, "doping_at_that_power_factor_per_cm3": {"300 K": 2e+19, "600 K": 6e+19, "900 K": 1e+20}, "seebeck_coefficient_at_that_power_factor_microvolt_per_K": {"300 K": -132, "600 K": -136, "900 K": -138}, "gap_of_these_bands_eV": 1.36}, "structure": {"origin_choice": 2, "cell": {"a": 8.504}, "sites": [["W", "8a", 0.125, 0.125, 0.125], ["N", "16c", 0, 0, 0]], "relaxed_in": "r²SCAN", "starting_structure": "a calculated one from the Materials Project"}, "ground_state": {"method": "r²SCAN", "program": "dft", "energy_above_hull_meV_per_atom": 166, "magnetic_order": "none"}, "notes_on_the_results": {"notes": ["The bands are r²SCAN's, corrected by a fit to HSE06's own levels at 46 k-points. Near the edges the fit misses a point that is left out of it by about 5 meV, on average.", "The bands have a gap of 1.36 eV, against a gap of 0.91 eV in r²SCAN with spin–orbit coupling.", "Within 0.3 eV of their bottom, the conduction bands have minima at Γ (one valley, shared by 2 bands).", "The undoped values hang on the gap, and the coefficient above all on the assumption that electrons and holes have the same relaxation time. At 900 K they hold only for a perfect crystal, since a real one's defects can outnumber so few carriers. At 300 and 600 K the gap is too wide for the sums to give them.", "A null Seebeck coefficient at one doping is where the Fermi level would lie over 0.5 eV beyond the gap, which wasn't calculated.", "The remaining notes are on the crystal's structure and ground state.", "The crystal's relaxation moved far from the starting structure.", "The crystal's relaxation began in space group I-42d with 6 atoms in the primitive cell, and ended within 0.03 Å of the higher symmetry of space group Fd-3m.", "Another structure of this formula, one from the Materials Project in space group P6_3/mmc, lies 59 meV per atom below the crystal.", "At its size, the gap in r²SCAN is typically 20 to 40% too narrow, by our tests, and can be under half the real one."]}, "run_times": {"this_property": ["r²SCAN+SOC single point with band energies, 5 runs (6 atoms, 5×5×5 k-mesh): from 8 s to 17 s (both of those: bands at 30 k-points) on 16 vCPUs (AMD EPYC), summing to 68 s.", "r²SCAN+SOC single point with band energies (6 atoms, 5×5×5 k-mesh, bands at 12 k-points): 15 s on 4 vCPUs (AMD EPYC).", "Gaussian-process model of a hybrid's correction to the bands, 3 runs: 2 to 3 s each on 4 vCPUs (AMD EPYC), summing to 7 s.", "HSE06+SOC single point with band energies, 2 runs (6 atoms, 75 k-points, light settings): 60 s (bands at 19 k-points) and 64 s (bands at 15 k-points) on 16 vCPUs (AMD EPYC).", "BoltzTraP2, band interpolation and Boltzmann transport (6 atoms, 10 bands, 369 irreducible k-points): 14 s on 4 vCPUs (AMD EPYC).", "BoltzTraP2, band interpolation and search for valleys (6 atoms, 10 bands, 369 irreducible k-points): 17 s on 4 vCPUs (AMD EPYC).", "Together these used 55 vCPU-minutes."]}}